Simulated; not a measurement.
{"formula": "KLuTa6Cl18", "space_group": "R3", "property": "relaxed structure and formation energy", "method": {"name": "r²SCAN", "program": "dft", "known_error": "On oxides and halides in our tests, it missed measured formation enthalpies by 0.07 eV per atom and volumes by 1% on average. Its competing phases and elements may have used any of our builds. Put on one zero, their energies agreed within 0.13 meV per atom in nine of ten, but about one magnetic run in fifty ended in another state."}, "notes": ["A learned potential took the relaxation's first steps, and DFT finished it. No distortion of lower symmetry was looked for, except any that an order of spins or orbitals brings, so the crystal may be unstable against one.", "The values with spin–orbit coupling rest on a further run, with no atom moved. All the others leave it out.", "The hull is built from a list of measured and predicted phases of these elements, in the same method. Most of those were relaxed by a learned potential and then loosely by DFT, which in a few left the potential's cell as it was.", "In our tests the cohesive energies of 22 transition metals missed by 0.4 eV per atom on average, and a compound carries its elements' errors in proportion.", "A label such as Ta1 counts that element's sites, in the structure's order.", "The formation energy is relative to bcc K, hcp Lu (ferromagnetic in r²SCAN, unlike the real metal; the moments lower that metal by about 25 meV per Lu atom), bcc Ta and Cl₂ molecules.", "Our list of phases has no other structure of this formula, so none was compared.", "The gap of a halide in r²SCAN is typically 25 to 35% too narrow, by our tests.", "With spin–orbit coupling a gap in r²SCAN is usually too narrow, so it needn't be nearer the real one than the gap without."], "values": {"formation_energy_eV_per_atom": -1.755, "energy_above_hull_meV_per_atom": 0, "cohesive_energy_eV_per_atom": 4.69, "band_gap_eV": 1.54, "gap_is_direct": false, "least_direct_gap_eV": 1.55, "density_g_per_cm3": 5.05, "volume_Å3_per_atom": 24.5, "magnetic_order": "none", "formation_energy_with_spin_orbit_eV_per_atom": -1.751, "band_gap_with_spin_orbit_eV": 1.41, "least_direct_gap_with_spin_orbit_eV": 1.41, "dimensions_of_bonding": 3, "is_polar": true, "nearest_neighbours_Å": {"Ta–Cl": 2.45, "Lu–Cl": 2.58, "K–Cl": 3.46}, "neighbours": {"K": "12 Cl at 3.46 to 3.56 Å [KCl₁₂ anticuboctahedron]", "Lu": "6 Cl (3 at 2.58 and 3 at 2.63 Å) [LuCl₆ octahedron]", "Ta1 and Ta2": "5 Cl at 2.45 to 2.69 Å and 4 Ta at 2.86 to 2.87 Å", "Cl1": "1 Lu at 2.58 Å and 1 Ta at 2.67 Å", "Cl2, Cl5 and Cl6": "2 Ta at 2.46 to 2.47 Å (71° apart) and 1 K at 3.46 to 3.55 Å", "Cl3": "2 Ta at 2.45 Å (71° apart)", "Cl4": "1 Lu at 2.63 Å, 1 Ta at 2.69 Å and 1 K at 3.56 Å"}, "lowest_mixture_of_other_formulas": [{"formula": "LuTa6Cl18", "space_group": "R-3", "share_of_atoms": 0.765, "formation_energy_eV_per_atom": -1.716, "structure_is_by_analogy": true}, {"formula": "K2Ta3Cl9", "space_group": "C2/m", "share_of_atoms": 0.159, "formation_energy_eV_per_atom": -1.754, "structure_is_from": "the Materials Project"}, {"formula": "K2LuCl5", "space_group": "Pnma", "share_of_atoms": 0.063, "formation_energy_eV_per_atom": -2.452, "structure_is_by_analogy": true}, {"formula": "Ta", "space_group": "P-42_1m", "share_of_atoms": 0.013, "formation_energy_eV_per_atom": -0.01, "lies_below_the_elements_reference": true, "structure_is_from": "the Materials Project"}], "energy_above_that_mixture_meV_per_atom": -9}, "structure": {"cell": {"a": 9.332, "c": 25.333}, "sites": [["K", "3a", 0, 0, 0.0033], ["Lu", "3a", 0, 0, 0.2795], ["Ta", "9b", 0.0428, 0.1951, 0.8269], ["Ta", "9b", 0.1819, 0.7106, 0.4013], ["Cl", "9b", 0.0203, 0.2373, 0.2217], ["Cl", "9b", 0.0518, 0.2336, 0.6701], ["Cl", "9b", 0.0514, 0.2514, 0.4481], ["Cl", "9b", 0.1177, 0.6913, 0.0064], ["Cl", "9b", 0.1337, 0.7172, 0.7799], ["Cl", "9b", 0.1514, 0.718, 0.5581]], "relaxed_in": "r²SCAN", "before_relaxation": {"source": "a guess, made by putting other elements into another crystal's structure, and relaxing or resizing it with learned potentials", "space_group": "R3", "cell": {"a": 9.33, "c": 25.358}, "sites": [["K", "3a", 0, 0, 0], ["Lu", "3a", 0, 0, 0.2795], ["Ta", "9b", 0.0425, 0.1959, 0.8268], ["Ta", "9b", 0.1808, 0.71, 0.4011], ["Cl", "9b", 0.0226, 0.2385, 0.2217], ["Cl", "9b", 0.0508, 0.2332, 0.6701], ["Cl", "9b", 0.0531, 0.2515, 0.4482], ["Cl", "9b", 0.1192, 0.6936, 0.0065], ["Cl", "9b", 0.1354, 0.7189, 0.7797], ["Cl", "9b", 0.1513, 0.7174, 0.5579]]}}, "notes_on_the_results": {"notes": ["Through its 6 Cl, Lu shares corners with 6 Ta. Through its 5 Cl, each Ta shares corners with 1 Lu and 4 Ta (Ta–Cl–Ta 71°). That count leaves out K.", "The relaxed crystal is itself among the listed phases, one built by analogy with a form of KYNb₆Cl₁₈.", "No moments survive from a start with parallel spins.", "The band gap is indirect, from the zone-boundary point k = (0, 0, 1.5) to a point near k = (0.33, −0.1, 0.5). The least direct gap lies at the zone-boundary point k = (0, 0, 1.5). Here k is in the reciprocal axes of the conventional cell."]}, "run_times": {"relaxation_and_ground_state": ["The learned potential PET-MAD, first guess at the structure, which DFT may not use (26 atoms): 13 s on 4 vCPUs (Intel Xeon).", "r²SCAN single point, 2 runs (26 atoms, 16 k-points): 20 s and 45 s (spin-polarised) on 4 vCPUs (Intel Xeon).", "r²SCAN single point (26 atoms, 4×4×4 k-mesh): 17 s on 16 vCPUs (Intel Xeon).", "r²SCAN relaxation (26 atoms, 16 k-points, 4 steps): 11 s on 16 vCPUs (Intel Xeon).", "r²SCAN single point with band energies, 2 runs (26 atoms, 16 k-points): 19 s (bands at 22 k-points) and 24 s (bands at 39 k-points) on 16 vCPUs (Intel Xeon).", "r²SCAN+SOC single point with band energies, 2 runs (26 atoms, 16 k-points): 38 s (with a search for the band edges over many further k-points) and 50 s (bands at 11 k-points) on 16 vCPUs (Intel Xeon).", "Together these used 48 vCPU-minutes."]}}